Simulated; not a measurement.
{"formula": "Sc5SeS5", "space_group": "C2/m", "property": "surface energy and work function", "of": {"face": "(0 0 1)", "terminations": ["S, with Sc at 1.08 Å, S at 1.19 Å and Sc at 2.25 Å beneath it as cut", "Sc, with S at 0.11 Å beneath it as cut"]}, "method": {"name": "r²SCAN on a slab", "program": "dft", "known_error": "In our r²SCAN tests, work functions were 0.2 eV too low on average and up to 0.7 (37 faces of 16 crystals), and five elements' mean surface energies within 21% of measurement; compounds' are untested."}, "notes": ["The surface stress is rough: in our test on one face of a metal, it went from 0.8 to 1.9 N/m with the mesh and the thickness.", "The cut breaks 13.0 Sc–S (2.53 to 2.56 Å) bonds per nm², for the two new faces together.", "The slab's two sides differ, so its energy and stress are their means, and any pair of numbers is in the order of the terminations.", "The slab is bare and stoichiometric. A learned potential (PET-OMat) chose its cut and starting positions, from which r²SCAN relaxed it, with its middle held. A reconstruction may have been missed, and no other thickness was tried."], "values": {"mean_surface_energy_J_per_m2": 0.98, "work_function_eV": [4.74, 2.56], "mean_tensile_surface_stress_averaged_over_directions_N_per_m": 0.4, "outer_atoms_move_out_from_slab_middle_A": [{"S": -0.05}, {"Sc": -0.33}]}, "structure": {"cell": {"a": 11.686, "b": 5.246, "c": 7.414, "beta": 108.2}, "sites": [["Sc", "2a", 0, 0, 0], ["Sc", "4i", 0.3315, 0, 0.6529], ["Sc", "4i", 0.3368, 0, 0.1813], ["Se", "2b", 0, 0.5, 0], ["S", "2d", 0, 0.5, 0.5], ["S", "4i", 0.1654, 0, 0.3316], ["S", "4i", 0.1722, 0, 0.8412]], "relaxed_in": "r²SCAN", "starting_structure": "a calculated one from the Alexandria database", "slab": {"atoms": 22, "thickness_A": 14.1, "surface_cell": {"a": 5.25, "b": 6.4, "gamma": 114.2}}}, "ground_state": {"method": "r²SCAN", "program": "dft", "energy_above_hull_meV_per_atom": 42, "magnetic_order": "none"}, "notes_on_the_results": {"notes": ["Another cut of this face gives 0.94 J/m²."]}, "run_times": {"this_property": ["The learned potential PET-OMat, first guess at the structure, which DFT may not use (11 atoms): 6 s on 4 vCPUs (Intel Xeon).", "The learned potential PET-OMat, screening and relaxations of candidate slabs, 3 runs (at most 112 atoms): from 26 s (1 face) to 3.3 min (15 faces) on 16 vCPUs, summing to 4.4 min.", "r²SCAN relaxation in a fixed cell, 3 runs (cell with vacuum): from 26 s (22 atoms, 49 k-points, 5 steps) to 65 s (44 atoms, 24 k-points, 5 steps) on 16 vCPUs, summing to 2.0 min.", "r²SCAN relaxation in a fixed cell (22 atoms, 49 k-points, cell with vacuum, 5 steps): 1.8 min on 4 vCPUs (Intel Xeon 6975P-C).", "r²SCAN single point, 4 runs: from 77 s (22 atoms, 121 k-points, cell with vacuum) to 5.2 min (11 atoms, 1,573 k-points) on 4 vCPUs, summing to 10 min.", "r²SCAN single point, 4 runs: from 30 s (22 atoms, 121 k-points, cell with vacuum) to 74 s (44 atoms, 54 k-points, cell with vacuum) on 16 vCPUs, summing to 3.3 min.", "Together these used 3.4 vCPU-hours.", "These runs were for 4 cuts of its faces together."]}}